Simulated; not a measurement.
{"formula": "VS2", "space_group": "R-3m", "property": "band gap", "method": {"name": "HSE06, without phonons or spin–orbit coupling", "program": "dft", "known_error": "In our tests on 44 magnetic insulators of 3d metals, HSE06 missed the measured gap, mostly an edge of absorption, by 0.7 eV on average, and was usually too wide."}, "notes": ["The least direct gap is taken within one spin.", "HSE06 can open a false gap in a magnetic chalcogenide, pnictide or intermetallic compound of V, Cr, Fe, Co or Ni that is really a metal, or make a real gap far too wide: in one of our tests three times the measured one.", "Coordinates of k are in the reciprocal axes of the conventional cell.", "The remaining notes are on the crystal's structure and ground state.", "r²SCAN+rVV10 can give a metal moments that are too large, or that the real one lacks, and can choose the wrong order."], "caution": "The crystal's structure or ground state is in some doubt; see the notes after the results.", "structure": {"cell": {"a": 3.247, "c": 17.826}, "sites": [["V", "3a", 0, 0, 0], ["S", "6c", 0, 0, 0.2533]], "relaxed_in": "r²SCAN+rVV10", "starting_structure": "a calculated one from the Alexandria database"}, "values": {"band_gap_eV": 0.43, "gap_type": "between opposite spins", "valence_top_at": "Γ", "conduction_bottom_at": "zone-boundary point k = (0, 0, 1.5)", "least_direct_gap_eV": 0.88, "least_direct_gap_at": "zone-boundary point k = (0, 0, 1.5)"}, "ground_state": {"method": "r²SCAN+rVV10", "program": "dft", "energy_above_hull_meV_per_atom": 34, "band_gap_eV": 0.0, "magnetic_order": "ferromagnetic", "kind_of_order_is_decided_in_this_method": false}, "notes_on_the_results": {"notes": ["The valence top is in the minority spin, and the conduction bottom in the other.", "The remaining notes are on the crystal's structure and ground state.", "Another structure of this formula, one from the Materials Project in space group P6_3/mmc, lies 20 meV per atom below the crystal.", "The magnetic order is undecided, since the lowest states are too close to rank with confidence.", "The V ions lie on a symmetry axis and, by a rough count from the net moment, may have their d level partly filled, and no run started from a Jahn–Teller distortion that alternates from ion to ion. So r²SCAN+rVV10 could have missed a gap that needs such a distortion, or an order of the orbitals or charges.", "The ground state's bands, in r²SCAN+rVV10, touch or overlap only slightly, and that functional can close a real gap."]}, "run_times": {"this_property": ["HSE06 single point with band energies, 3 runs (3 atoms, 432 k-points, spin-polarised): from 20 s to 31 s (both of those: bands at 7 k-points) on 16 vCPUs (AMD EPYC), summing to 72 s.", "PBEsol+U single point, 2 runs (3 atoms, 49 k-points, spin-polarised): 2 to 3 s each on 4 vCPUs (AMD EPYC).", "PBEsol+U search for the lowest filling of the orbitals (3 atoms, 49 k-points, spin-polarised, light settings): 9 s on 4 vCPUs (AMD EPYC).", "PBEsol+U single point, 2 runs (3 atoms, 49 k-points, spin-polarised): 5 s each on 4 vCPUs (AMD EPYC).", "Together these used 21 vCPU-minutes."]}}